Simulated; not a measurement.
{"formula": "Ti5PtZn4", "space_group": "P4/mmm", "property": "magnetic ground state among collinear orders", "method": {"name": "r²SCAN", "program": "dft", "known_error": "On metals with no moment on V to Ni or in an f shell in our tests, it told rightly whether a magnet has a net moment or is an antiferromagnet in 4 of 7, gave moments to 7 of 18 that have no magnetic order, and made weak magnets' moments several times too large. Its competing phases and elements may have used any of our builds. Put on one zero, their energies agreed within 0.13 meV per atom in nine of ten, but about one magnetic run in fifty ended in another state."}, "notes": ["The moments are spins alone, and a site's is that within a sphere whose radius is about 0.4 of its atom's shortest bond.", "A label such as Ti1 counts that element's sites, in the structure's order.", "The values with spin–orbit coupling rest on a further run, with no atom moved and the spins started along c. All the others leave it out.", "r²SCAN can give a metal moments that are too large, or that the real one lacks, and can choose the wrong order."], "caution": "Some of these results are doubtful; see the notes after them.", "values": {"magnetic_order": "antiferromagnetic", "kind_of_order_is_decided_in_this_method": true, "net_moment_μB_per_formula_unit": 0.0, "site_moments_μB": {"Ti1": [0.49, -0.49], "Ti2": [0.1, -0.1], "Ti3": [0.54, -0.54]}, "with_spin_orbit": {"sizes_of_spin_moments_μB": {"Ti": {"from": 0.08, "to": 0.52}}}, "without_it_on_the_same_k_points": {"sizes_of_spin_moments_μB": {"Ti": {"from": 0.09, "to": 0.54}}}, "list_of_orders": [{"order": "the ground state's order (spins opposed in none of the Ti3–Ti3 pairs at 3.03 Å and half of the Ti1–Ti1 pairs at 3.20 Å)", "energy_meV_per_magnetic_atom": -14.8}, {"order": "spins opposed in none of the Ti2–Ti3 pairs at 2.99 Å, none of the Ti1–Ti2 pairs at 3.03 Å, none of the Ti3–Ti3 pairs at 3.03 Å, half of the Ti1–Ti1 pairs at 3.20 Å and half of the Ti2–Ti2 pairs at 3.20 Å (0.6 μB on Ti)", "energy_meV_per_magnetic_atom": -9.1}, {"order": "spins opposed in none of the Ti2–Ti3 pairs at 2.99 Å, all of the Ti3–Ti3 pairs at 3.03 Å and none of the Ti2–Ti2 pairs at 3.20 Å (0.3 μB on only 4/5 of the Ti)", "energy_meV_per_magnetic_atom": -0.9}, {"order": "spins opposed in none of the Ti2–Ti3 pairs at 2.99 Å, all of the Ti1–Ti2 pairs at 3.03 Å, none of the Ti3–Ti3 pairs at 3.03 Å, none of the Ti1–Ti1 pairs at 3.20 Å and none of the Ti2–Ti2 pairs at 3.20 Å", "energy_meV_per_magnetic_atom": 0}, {"order": "spins opposed in all of the Ti2–Ti3 pairs at 2.99 Å, all of the Ti1–Ti2 pairs at 3.03 Å, all of the Ti3–Ti3 pairs at 3.03 Å, none of the Ti1–Ti1 pairs at 3.20 Å and none of the Ti2–Ti2 pairs at 3.20 Å (0.2 μB on Ti)", "energy_meV_per_magnetic_atom": 1.4}]}, "structure": {"cell": {"a": 3.197, "c": 15.066}, "sites": [["Ti", "1a", 0, 0, 0], ["Ti", "2g", 0, 0, 0.2004], ["Ti", "2g", 0, 0, 0.3993], ["Pt", "1d", 0.5, 0.5, 0.5], ["Zn", "2h", 0.5, 0.5, 0.1], ["Zn", "2h", 0.5, 0.5, 0.2985]], "relaxed_in": "r²SCAN", "starting_structure": "a calculated one from the Alexandria database"}, "ground_state": {"method": "r²SCAN", "program": "dft", "energy_above_hull_meV_per_atom": 88}, "notes_on_the_results": {"notes": ["By their coarse meshes of k-points, the list's energies can be several meV off.", "Spins are parallel out to 3.03 Å, and opposed in half of the Ti1–Ti1 pairs at 3.20 Å and in half of the Ti3–Ti3 pairs at 3.20 Å.", "This is the lowest state found from 31 collinear starts. The list's distances and energies, per magnetic atom, are from rougher runs with fewer k-points, on the structure relaxed from parallel spins. With the two compared states relaxed and with the full k-points, this state lies 15.8 meV per magnetic atom below parallel spins. The list leaves out further states, from +0.8 up. The atoms that count as magnetic here are 3/5 of the Ti.", "In its magnetic order, a distortion strains the crystal by up to 2.0%, which is averaged out in the structure that is given."]}}